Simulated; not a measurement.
{"formula": "V3Cr2Ga2", "space_group": "C2/m", "property": "magnetocrystalline anisotropy and orbital moments", "method": {"name": "r²SCAN with spin–orbit coupling, in the projected form, by second variation, summed by tetrahedra, without the spins' canting", "program": "dft", "known_error": "On 20 ferromagnetic metals in our tests, given their measured structures and orders, it had the measured easy direction for 16 and the anisotropy constant within a factor of two for 10, but another order can reverse its sign. r²SCAN has no unique form for spins that can tilt. On 60 random magnets with small cells, in the DFT code but with smearing, older PAW data and coarser k-meshes, the spin–orbit part in its multicollinear form, which we trust less, differed from the projected form's by a median of 21%, and had the other sign for 6."}, "notes": ["The anisotropy is for 0 K, and includes the dipolar energy. We haven't tested the orbital moments against measurements.", "The remaining notes are on the crystal's structure and ground state.", "r²SCAN puts the magnetic metals Cr, Fe and Co too low in energy beside many of their compounds, so one that has been made can seem unstable, most of all where that element is among its competing phases.", "r²SCAN can give a metal moments that are too large, or that the real one lacks, and can choose the wrong order."], "values": {"anisotropy_constant_MJ_per_m3": 0.068, "anisotropy_energy_meV_per_magnetic_atom": 0.008, "easy_axis": "[1 0 0.07]", "hard_axis": "[0.04 0 1]", "direction_is_clear_of_the_k_point_error": true, "orbital_moments_μB": {"spins along [1 0 0.07]": {"V1": -0.02, "V2": -0.02, "Cr": -0.012}, "spins along b": {"V1": -0.017, "V2": -0.022, "Cr": -0.012}}}, "structure": {"cell": {"a": 9.096, "b": 3.115, "c": 6.764, "beta": 96.31}, "sites": [["V", "2a", 0, 0, 0], ["V", "4i", 0.1433, 0, 0.4282], ["Cr", "4i", 0.3018, 0, 0.8635], ["Ga", "4i", 0.4161, 0, 0.2751]], "relaxed_in": "r²SCAN", "starting_structure": "a calculated one from the Alexandria database"}, "ground_state": {"method": "r²SCAN", "program": "dft", "energy_above_hull_meV_per_atom": 77, "magnetic_order": "antiferromagnetic"}, "notes_on_the_results": {"notes": ["In the calculated order, spins are opposed in all of the Cr–V1 pairs at 2.48 Å and in all of the V2–V2 pairs at 2.59 Å. An element's sites are numbered as they come in the structure. The real crystal's pattern can be another.", "Spin–orbit coupling is added to the collinear state by second variation. In r²SCAN the spin moments within atomic spheres are V1 ±1.27, V2 ±1.27, Cr ±2.10, Ga ±0.04 μB. The magnetic atoms are taken to be those of V1, V2 and Cr.", "The easiest direction is [1 0 0.07]. Spins along b cost 0.0080 meV per magnetic atom more, and along [0.04 0 1], the hardest, 0.0192. The barrier between the first two is K = 0.068 MJ/m³, to within about 0.012 from the k-points and how they are summed.", "In meV per magnetic atom, the energy along b less that along [1 0 0.07] is made of +0.0110 from spin–orbit coupling in second variation with smearing, −0.0027 from removing the smearing and −0.0002 from the dipolar fields between the atoms (without a sample's shape). Half the change in each element's spin–orbit energy is V −0.0012, Cr +0.0089, Ga +0.0030. That splits what two elements cause together equally between them, and would add up to the first part if second order were exact.", "Orbital moments are means over a site's atoms, projected on orthogonalised (Löwdin) atomic orbitals, in second variation, and positive where parallel to the atom's spin.", "The dipolar part is summed over the spin density of the run without spin–orbit coupling. It leaves out each atom's field on itself, taking an atom to be all the points that lie nearest to it. With touching spheres as the atoms, it would be +0.0006 meV per magnetic atom, in place of −0.0002.", "In its projected form, r²SCAN sees the spin density only along the direction that is being tested, so a tilt of the spins away from that direction has no exchange field. Symmetry lets the spins cant when they lie along some of these directions. The projected form leaves out the energy of that canting, which can exceed the whole anisotropy, and reverse its sign.", "The finest k-mesh has 1,600 points. The directions' energies are summed on it by tetrahedra, which have no smearing but converge more slowly with the k-mesh. The density, the spin and orbital moments and the elements' shares have a Gaussian smearing of 0.1 eV. The PAW data and the cutoff, of 528 eV, are the defaults of the DFT code."]}, "run_times": {"this_property": ["r²SCAN single point (14 atoms, 200 k-points, spin-polarised): 65 s on 8 vCPUs (Intel Xeon).", "NumPy and SciPy, dipolar sum over the spin density: 6 s on 8 vCPUs (Intel Xeon).", "r²SCAN single point with force-theorem magnetic anisotropy, continued from the converged state (14 atoms, 200 k-points, 1,600-point k-mesh for the non-self-consistent bands, spin-polarised): 11 min on 8 vCPUs (Intel Xeon).", "Together these used 94 vCPU-minutes."]}}